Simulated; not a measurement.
{"formula": "GdCuO3", "space_group": "R-3c", "property": "effective masses", "method": {"name": "r²SCAN without spin–orbit coupling or phonons, as the bare bands' conductivity masses, averaged over each edge's carriers at 300 K", "program": "The DFT code and BoltzTraP2 26.3.1", "known_error": "We have no test on magnets, whose masses depend strongly on the functional."}, "notes": ["A carrier's mass is the harmonic mean over directions.", "The distance to the next band is the least at one k-point, among the states within 0.1 eV of the edge.", "Spin–orbit coupling on its heavy atoms can change the masses markedly.", "The moments are held in their order, which a real crystal may have lost at 300 K. Another order, even of nearly the same energy, can halve or double a heavy mass.", "Coordinates of k are in the reciprocal axes of the conventional cell.", "The remaining notes are on the crystal's structure and ground state.", "r²SCAN can choose the wrong magnetic order, or give one to a crystal that really has none."], "caution": "Some of these results are doubtful; see the notes after them.", "values": {"electron_mass_mₑ": 1.5, "electron_masses_by_direction_mₑ": {"in the ab plane": 1.9, "along c": 1.1}, "electron_density_of_states_mass_mₑ": 5.8, "effective_density_of_conduction_states_at_300_K_per_cm3": 3.5e+20, "conduction_bottom_at": "near k = (0, 0.34, 0.84)", "distance_to_the_next_conduction_band_of_its_spin_eV": 0.59, "hole_mass_mₑ": 0.75, "hole_masses_by_direction_mₑ": {"in the ab plane": 0.68, "along c": 0.94}, "hole_density_of_states_mass_mₑ": 2.5, "effective_density_of_valence_states_at_300_K_per_cm3": 9.8e+19, "valence_top_at": "zone-boundary point k = (0.5, 0, 0.5)", "distance_to_the_next_valence_band_of_its_spin_eV": 0.16}, "structure": {"cell": {"a": 5.441, "c": 12.681}, "sites": [["Gd", "6a", 0, 0, 0.25], ["Cu", "6b", 0, 0, 0], ["O", "18e", 0.4194, 0, 0.25]], "relaxed_in": "r²SCAN", "starting_structure": "a calculated one from the Alexandria database"}, "ground_state": {"method": "r²SCAN", "program": "dft", "energy_above_hull_meV_per_atom": 44, "magnetic_order": "antiferromagnetic"}, "notes_on_the_results": {"notes": ["HSE06 puts the conduction bottom at zone-boundary point k = (0, 0.5, 1), so the electrons' masses may differ from these.", "The gap of these bands, 0.68 eV, is well under HSE06's, 2.05, but HSE06 can overstate the gaps of such compounds, so either may be the nearer.", "The remaining notes are on the crystal's structure and ground state.", "Another structure of this formula, one built by analogy in space group Pnma, lies 16 meV per atom below the crystal.", "Without a U, the gap in r²SCAN of a compound with moments on an open d shell can be several times too narrow."]}, "run_times": {"this_property": ["r²SCAN single point with band energies, 5 runs (10 atoms, 7×7×7 k-mesh, spin-polarised): from 22 s (bands at 90 k-points) to 82 s (bands at 320 k-points) on 16 vCPUs, summing to 3.6 min.", "r²SCAN single point with band energies (10 atoms, 7×7×7 k-mesh, bands at 1 k-point, spin-polarised): 59 s on 4 vCPUs (AMD EPYC).", "BoltzTraP2, band interpolation and Boltzmann transport (10 atoms, 8 bands, 613 irreducible k-points): 12 s on 4 vCPUs (Intel Xeon).", "Together these used 62 vCPU-minutes."]}}